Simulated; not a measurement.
{"formula": "Mg2CrRh9", "space_group": "P4/mmm", "property": "Bader charges", "method": {"name": "r²SCAN, with Bader's analysis of the density", "program": "our DFT code", "known_error": "In our tests on over 100 crystals, our DFT code's and VASP's mean charges of an element differed by 0.01 e in the median, and by about 0.3 e at most, in perchlorates, where our DFT code's match a calculation with all the electrons."}, "notes": ["Sites are numbered by element in the order of the structure's list, and are given only where an element's atoms differ by 0.05 e or more.", "A Bader charge is not an oxidation state: in a salt it's usually smaller, and in an alloy it also counts how the atoms share the space.", "Our own script averages the atoms' charges, and gives any maximum of the density on a bond between two like atoms of a non-metal or metalloid to those atoms.", "Electrons between the atoms, as in an electride, count as an atom's unless the density has a maximum there.", "The remaining notes are on the crystal's structure and ground state.", "r²SCAN puts the magnetic metals Cr, Fe and Co too low in energy beside many of their compounds, so one that has been made can seem unstable, most of all where that element is among its competing phases.", "r²SCAN can give a metal moments that are too large, or that the real one lacks, and can choose the wrong order."], "values": {"mean_charges_e": {"Mg": 1.62, "Cr": 1.06, "Rh": -0.48}, "charges_of_unlike_sites_e": {"Rh1": -0.3, "Rh2": -0.54, "Rh3": -0.58, "Rh4": -0.44}, "mean_basin_volumes_Å3": {"Mg": 4.9, "Cr": 9.5, "Rh": 16.5}}, "structure": {"cell": {"a": 3.813, "c": 11.533}, "sites": [["Mg", "2g", 0, 0, 0.3324], ["Cr", "1a", 0, 0, 0], ["Rh", "1c", 0.5, 0.5, 0], ["Rh", "2e", 0, 0.5, 0.5], ["Rh", "2h", 0.5, 0.5, 0.3299], ["Rh", "4i", 0, 0.5, 0.1602]], "relaxed_in": "r²SCAN", "starting_structure": "a calculated one from the Alexandria database"}, "ground_state": {"method": "r²SCAN", "program": "our DFT code", "energy_above_hull_meV_per_atom": 42, "magnetic_order": "antiferromagnetic"}, "run_times": {"this_property": ["Our DFT code, r²SCAN single point with Bader charges (24 atoms, 294 k-points, spin-polarised): 27 s on 16 vCPUs (AMD EPYC)."]}}